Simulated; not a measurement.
{"formula": "La2AgZn6", "space_group": "Fm-3m", "property": "Bader charges", "method": {"name": "r²SCAN, with Bader's analysis of the density", "program": "our DFT code", "known_error": "In our tests on over 100 crystals, our DFT code's and VASP's mean charges of an element differed by 0.01 e in the median, and by about 0.3 e at most, in perchlorates, where our DFT code's match a calculation with all the electrons."}, "notes": ["A Bader charge is not an oxidation state: in a salt it's usually smaller, and in an alloy it also counts how the atoms share the space.", "Our own script averages the atoms' charges, and gives any maximum of the density on a bond between two like atoms of a non-metal or metalloid to those atoms.", "Electrons between the atoms, as in an electride, count as an atom's unless the density has a maximum there."], "values": {"mean_charges_e": {"La": 1.35, "Ag": -0.59, "Zn": -0.35}, "mean_basin_volumes_Å3": {"La": 23.7, "Ag": 22.4, "Zn": 19.1}}, "structure": {"cell": {"a": 9.037}, "sites": [["La", "8c", 0.25, 0.25, 0.25], ["Ag", "4a", 0, 0, 0], ["Zn", "24e", 0.2907, 0, 0]], "relaxed_in": "r²SCAN", "starting_structure": "a calculated one from the Alexandria database"}, "ground_state": {"method": "r²SCAN", "program": "our DFT code", "energy_above_hull_meV_per_atom": 94, "magnetic_order": "none"}, "run_times": {"this_property": ["Our DFT code, r²SCAN single point with Bader charges (9 atoms, 8×8×8 k-mesh): 26 s on 4 vCPUs (Intel Xeon)."]}}